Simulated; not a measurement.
{"formula": "HfZrO4", "space_group": "P2_1", "property": "point defect", "of": {"defect": "H on O's site", "site": ["O", "2a", 0.428, 0.1387, 0.3662]}, "method": {"name": "r²SCAN supercell at one k-point, searched from several starting structures in PBEsol, corrected for its size, and set against HSE06's band edges, with the energies of the states that are stable or nearly so from a larger supercell of 192 atoms", "program": "VASP 6.6.1, with our DFT code for the band edges and the permittivity, and pydefect 0.10.1 for the correction", "known_error": "This sort of defect wasn't checked systematically, but donors' levels deeper than 0.1 eV were 0.4 eV from measured ones on average, and anion vacancies' 0.6 eV; formation energies were 0.5 eV off for Schottky and Frenkel pairs, nearly all in halides, and a like calculation of neutral oxygen vacancies was 0.8 eV off; those tests had no larger supercell."}, "notes": ["A charge more negative than −1 would be unusual for this defect, and isn't counted. Its last electrons may be trapped on the host's atoms beside it. Whether a charge more negative than −1 is stable isn't known, since that turns on an energy that this method can't give.", "The remaining notes are on the crystal's structure and ground state.", "The gap in r²SCAN is typically 20 to 30% too narrow, by our tests."], "caution": "Some of these results are doubtful; see the notes after them.", "values": {"host_band_gap_eV": 5.71, "stable_charges": [1, 0, -1], "further_charges_may_be_stable": true, "transition_levels": [{"charges": "+1/0", "above_valence_band_eV": 4.83, "below_conduction_band_eV": 0.88}, {"charges": "0/-1", "above_valence_band_eV": 4.83, "below_conduction_band_eV": 0.87}], "formation_energy_with_fermi_level_at_valence_band_top_eV": {"+1": -3.49, "0": 1.34, "-1": 6.17}, "formation_energy_with_fermi_level_in_mid_gap_eV": -0.64, "growth_for_these_energies": {"favours_the_defect": "most", "chemical_potentials_from_elements_at_0_K_eV": {"H": -0.71, "O": -5.37}, "in_equilibrium_with": ["the phases into which the crystal would decompose, in its place", "solid ZrO₂ from the Materials Project", "solid ZrH₂ from the Materials Project"]}, "unpaired_electrons": {"+1": 0, "0": 1, "-1": 0}, "capture_of_a_carrier": {"charge_before": 0, "captures": "hole", "zero_phonon_line_eV": 4.83, "relaxation_energy_eV": 0.93, "mean_phonon_energy_meV": 66, "huang_rhys_factor": 14.1, "classical_barrier_to_nonradiative_capture_eV": 4.05, "emission_peak_if_radiative_eV": 3.89, "emission_width_at_300_K_eV": 0.63}}, "structure": {"cell": {"a": 5.051, "b": 5.078, "c": 5.267, "beta": 90.03}, "sites": [["Hf", "2a", 0.2324, 0, 0.032], ["Zr", "2a", 0.2341, 0.5011, 0.4687], ["O", "2a", 0.0367, 0.2498, 0.7327], ["O", "2a", 0.0386, 0.7501, 0.7709], ["O", "2a", 0.428, 0.1387, 0.3662], ["O", "2a", 0.4338, 0.6433, 0.133]], "relaxed_in": "r²SCAN", "starting_structure": "an ordered model of a disordered alloy, made by putting other elements into a structure from the Materials Project or the Crystallography Open Database and relaxing it with the learned potential PET-OMat"}, "ground_state": {"method": "r²SCAN", "program": "our DFT code", "energy_above_hull_meV_per_atom": 19, "magnetic_order": "none"}, "notes_on_the_results": {"notes": ["Charges from +1 to −3 were calculated, in a supercell of 96 atoms whose images lie 10.5 Å apart. There, at one mean-value k-point, away from Γ, VASP relaxed 77 defect structures with PBEsol, and then, with r²SCAN, the best at each charge that the defect held. A relaxation stops, often at its first step in the second functional, once it is predicted to gain under 4 meV more in the first or 8 meV in the second, and that gain is counted. One that runs out of steps may have up to 50 meV left. The size correction (after Kumagai and Oba) uses a static permittivity of 20 to 26 by axis. Each of three sites of O had its own search through the charges. The numbers here are for the site O3, on which the defect costs least in r²SCAN, to within 0.05 eV, at a charge of 0. Of the four sites that O has, only three were calculated.", "Aligned by the mean electrostatic potential, HSE06's valence-band top lies 0.72 eV below r²SCAN's, and its conduction-band bottom 0.42 eV above r²SCAN's, whose gap is 4.57 eV with the supercell's settings. These values leave out spin–orbit coupling, which narrows the ground state's gap by 0.03 eV. Unless it is said below, a deep level stays put while those edges move, so its depth changes by that edge's shift.", "With r²SCAN, VASP also relaxed the states that are stable or nearly so in a larger supercell, of 192 atoms whose images lie 14.3 Å apart, and corrected them likewise. That changed their energies by 0.00 eV at +1, +0.01 eV at 0, +0.02 eV at −1, +0.03 eV at −2 and +0.04 eV at −3. The results include those changes, while the structures, the relaxation that follows a capture and any other state's energy are the first cell's. Counting from the valence-band top, the first cell alone gave (+1/0) at 4.82 eV; (0/−1) at 4.82 eV; (−1/−2) at 5.10 eV; (−2/−3) at 5.45 eV. Not all of that is settled.", "At a charge of +1, it has 2 Zr at 2.15 to 2.22 Å, 1 Hf at 2.25 Å and 1 O at 2.43 Å, where O had 2 Zr at 2.04 to 2.15 Å, 1 Hf at 2.14 Å and 1 O at 2.53 Å. At a charge of 0, with one unpaired electron and 66% of the atoms' spin on two Zr, it has 2 Zr at 2.09 Å, 1 Hf at 2.24 Å and 1 O at 2.41 Å, where O had 2 Zr at 2.04 to 2.15 Å, 1 Hf at 2.14 Å and 1 O at 2.53 Å. At a charge of −1, it has 2 Zr at 2.03 Å and 1 Hf at 2.29 Å, where O had 2 Zr at 2.04 to 2.15 Å and 1 Hf at 2.14 Å, and lies 0.5 Å off the site. At a charge of −2, with one unpaired electron and 55% of the atoms' spin on one Zr, it has 2 Zr at 2.00 Å and 1 Hf at 2.13 Å, where O had 2 Zr at 2.04 to 2.15 Å and 1 Hf at 2.14 Å, and lies 0.5 Å off the site. At a charge of −3, it has 2 Zr at 1.97 to 2.07 Å and 1 Hf at 2.08 Å, where O had 2 Zr at 2.04 to 2.15 Å and 1 Hf at 2.14 Å, and lies 0.5 Å off the site.", "These energies put the crystal 19 meV per atom above its competing phases of other formulas, which is within the functional's error, so it is taken as level with them, which narrows the chemical potentials' range or fixes them.", "At a charge of 0 the defect can capture a hole from the valence-band top, which frees 4.83 eV. The atoms then move, by 2.3 amu^½ Å in mass-weighted distance, and give 0.93 eV to phonons, so the emission peaks at 3.89 eV. Of that relaxation, 0.30 eV is the correction for the cell's size, mostly for the ions' polarisation beyond it. The motion and its forces are only those within the cell. By the forces that set off that motion, the phonons' mean energy is 66 meV, and so the Huang–Rhys factor is 14. That makes the band 0.59 eV wide at half its height in the cold, and 0.63 eV at 300 K. The two states' parabolas cross 4.1 eV up, which is the classical barrier to capture without light. Any error in HSE06's gap passes into these energies. Stiff modes rule the phonons' mean energy, so the Huang–Rhys factor is a lower bound. The hole is taken from its band's edge, though by this method it first traps itself in this crystal, by 0.58 eV, which would lower the zero-phonon line by as much. In our tests in GaN, this method's emission peaks were 0.15 to 0.9 eV too low.", "The levels on the other sites are only for information, and are from r²SCAN's energies in the first supercell, counted from HSE06's valence-band top. On O1 it costs 0.12 eV more in mid-gap, and has (+1/0) at 4.75 eV; (0/−1) at 4.81 eV; (−1/−2) at 5.17 eV; (−2/−3) at 5.37 eV. On O2 it costs 0.21 eV more in mid-gap, and has (+1/−1) at 4.75 eV.", "These numbers aren't settled, and are only for information. With the Fermi level at the valence-band top, the formation energy came out at 11.28 eV at a charge of −2 and 16.75 eV at −3. Counted from the valence-band top, the runs put the level (−1/−2) at 5.11 eV and the level (−2/−3) at 5.47 eV.", "H₂ and O₂ are taken as no richer than at 1000 K and 1 bar, and all else is at 0 K. Steam and hydrogen's other gaseous compounds are counted only as solids at 0 K, so in a crystal that hydrogen reduces easily the true formation energy is higher. With the Fermi level less than 3.49 eV above the valence-band top its energy is below zero, so it would form until it had pushed the Fermi level back.", "The charge 0 is stable by only 0.01 eV, which is within this method's error, so it may not be stable at all. Only the nearest neighbours are listed, so longer bonds may be left out. An element's sites are numbered in the order in which the structure lists them. HSE06 often makes so wide a gap too narrow, by a few tenths of an eV or, in the widest, by over 2 eV, so levels may lie further from one edge or both than is given, and one just inside the true gap may be missed. The edges' error also passes into the formation energies of charged states, and of those with a shallow or localised carrier.", "The functionals r²SCAN, HSE06 and DD-RSH-CAM agree that this defect can turn positive (a donor level) or negative (an acceptor level), but not on its charges: in r²SCAN and DD-RSH-CAM it is stable at a charge of +1, 0 and −1; in HSE06 at +1 and −1. A level counts here however deep it is, and needn't dope the crystal. Further charges may be stable in each. Of the levels that can be compared, (+1/0) differs most: r²SCAN and DD-RSH-CAM put it 85% and 83% of the way up their gaps, and differ by 2% of the gap. These results aren't independent: each hybrid starts from r²SCAN's structures and spins and tries no other charge, and r²SCAN takes HSE06's band edges."]}, "run_times": {"this_property": ["Our DFT code, r²SCAN single point (12 atoms, 90 k-points): 17 s on 4 vCPUs (Intel Xeon Platinum 8488C).", "Our DFT code, HSE06 single point with band energies (12 atoms, 36 k-points, bands at 9 k-points): 2.0 min on 16 vCPUs (AMD EPYC).", "Our DFT code, r²SCAN single point with band energies (12 atoms, 128 k-points, bands at 4 k-points): 21 s on 4 vCPUs (Intel Xeon).", "Our DFT code, r²SCAN DFPT Γ-point phonons, permittivity and Born charges with their ground state (12 atoms, 90 k-points, further k-points of its own for the field's response): 1.8 min on 4 vCPUs (Intel Xeon 6975P-C).", "pydefect, finite-size charge corrections, 84 runs: 1 to 6 s each on 4 vCPUs, summing to 3.4 min.", "Its runs, timed or not, include those on the perfect crystal, and any on an element, but not those behind its hull of competing phases."]}}